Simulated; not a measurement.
{"material": "amorphous Al₀.₆Ca₀.₄O₀.₇₉N₀.₃₄ on Si", "family": "amorphous insulators on silicon, germanium and other cubic channels", "design": {"channel": "Si", "host": "Al", "guest": "Ca", "share": 0.4, "nitrogen": 0.3}, "what": "one cell of amorphous Al₀.₆Ca₀.₄O₀.₇₉N₀.₃₄", "formula": "Al36Ca24N20O48", "method": "Quenched from the melt with the learned potential PET-MAD, which also gave the vibrations, and relaxed with its cell in r²SCAN (our DFT code). The gap with vibrations is from one snapshot, so its difference from the gap at rest is noisy. A gap is at Γ. It passes over one filled level for every 20 anions, and up to as many empty ones that are spread over fewer than ten atoms. Our DFT code is version 0.2.0, and VASP is version 6.6.1, in our patched build r10. PET-MAD gives forces in two ways, as the gradient of its energy and by a quicker direct prediction, which needn't agree with it. This cell was quenched with the gradient, and the glasses in the method's own check against measurements with the direct forces. The optical permittivity is from r²SCAN in VASP.", "check_against_measurements": {"summary": "This method failed its check, against internal photoemission from one group on 12 channels and photoemission from seven groups on silicon. Between channels, a change in the insulator's conduction edge over the channel's valence edge was 0.68 eV off (root mean square), where 0.5 was allowed and predicting no change gives 0.70. A change of insulator was 0.69 eV off for electrons, against 0.64, and 0.87 for holes, against 0.92. Without silica, both were about twice as far off as predicting no change. Against internal photoemission, the conduction edges of insulators other than silica lay 0.5 eV too low on silicon, on average, and 0.5 eV too high on germanium. Barriers for holes were 0.7 eV too high on average, and Al₂O₃'s and HfO₂'s on silicon 0.9 to 2.3 eV too high. Nine of the alloy channels weren't compared, SiGe among them. The channel's gap, which the barrier for electrons subtracts, is unchecked, as are the density, the permittivity and the bonds.", "properties": {}}, "caveats": ["By our own rule, a cell is partly crystallised if its cations' strongest Bragg peak is over half a perfect crystal's. Glassy ones have 0.15 to 0.4 of it, and some lie between.", "The hybrid's gaps of these glasses can miss those of real films by about 2 eV either way. Silica's is 9.9 eV against a measured 8.9 (Afanas'ev and Stesmans, 2000)."], "quench_ps": 13.8, "partly_crystallised": false, "density_g_cm3": 2.87, "optical_permittivity_zz": 3.371, "gap_ev": {"r2scan": 2.687, "hse06": 3.495, "dielectric_dependent_pbe0": 4.588, "dielectric_dependent_pbe0_with_vibrations": 4.516}, "cations": {"Al": {"anions_around": 4.056, "median_bond_angstrom": 1.819}, "Ca": {"anions_around": 5.292, "median_bond_angstrom": 2.39}}, "largest_force_left_ev_angstrom": 0.045, "structure_from_learned_potential": {"lattice_angstrom": [[12.015, 0.0, 0.0], [0.0, 12.015, 0.0], [0.0, 0.0, 12.015]], "sites_fractional": [["N", 0.6795, 0.7188, 0.3472], ["Ca", 0.8608, 0.7669, 0.2907], ["Al", 0.7813, 0.1667, 0.5223], ["O", 0.1281, 0.4215, 0.2798], ["Al", 0.9492, 0.523, 0.4343], ["Al", 0.1769, 0.9594, 0.644], ["O", 0.9297, 0.8334, 0.4413], ["Al", 0.7657, 0.4276, 0.2358], ["N", 0.4221, 0.0924, 0.1178], ["Ca", 0.5043, 0.139, 0.9234], ["Al", 0.674, 0.243, 0.1117], ["Ca", 0.1089, 0.7869, 0.447], ["O", 0.7723, 0.5551, 0.843], ["O", 0.3555, 0.4741, 0.6657], ["N", 0.575, 0.0614, 0.7316], ["N", 0.6164, 0.4733, 0.6389], ["Ca", 0.028, 0.068, 0.8306], ["Al", 0.7414, 0.6975, 0.7923], ["O", 0.1195, 0.3252, 0.737], ["Al", 0.4321, 0.2415, 0.1628], ["N", 0.0562, 0.4332, 0.5046], ["N", 0.3619, 0.8269, 0.0666], ["O", 0.4725, 0.5859, 0.4042], ["Ca", 0.5146, 0.8377, 0.7472], ["Al", 0.2181, 0.0661, 0.4108], ["O", 0.6258, 0.4941, 0.2271], ["Ca", 0.5772, 0.72, 0.5215], ["Al", 0.1095, 0.9438, 0.1986], ["Ca", 0.3836, 0.0946, 0.6703], ["O", 0.8144, 0.7074, 0.0273], ["O", 0.4505, 0.6827, 0.6658], ["O", 0.7889, 0.2424, 0.0166], ["Al", 0.1143, 0.6696, 0.2228], ["Ca", 0.3513, 0.4105, 0.8558], ["N", 0.2693, 0.6606, 0.2405], ["Ca", 0.0027, 0.2871, 0.3815], ["O", 0.6433, 0.5397, 0.0187], ["O", 0.2086, 0.9894, 0.1014], ["Al", 0.9012, 0.3406, 0.0451], ["Al", 0.3482, 0.9767, 0.0512], ["O", 0.6313, 0.8416, 0.1149], ["N", 0.9479, 0.3485, 0.8982], ["Al", 0.5289, 0.0704, 0.2232], ["O", 0.3774, 0.7946, 0.4269], ["O", 0.1745, 0.9466, 0.3304], ["O", 0.7562, 0.9285, 0.9704], ["Al", 0.0984, 0.3205, 0.8801], ["Al", 0.7835, 0.5648, 0.0044], ["Al", 0.0281, 0.7921, 0.7828], ["O", 0.0734, 0.5685, 0.1198], ["Al", 0.7133, 0.9629, 0.107], ["Ca", 0.2339, 0.3456, 0.5967], ["Al", 0.5996, 0.8132, 0.2563], ["O", 0.5417, 0.943, 0.2875], ["Al", 0.8216, 0.2581, 0.8683], ["N", 0.6159, 0.7333, 0.8843], ["O", 0.1456, 0.1858, 0.9327], ["Al", 0.6948, 0.7898, 0.9949], ["O", 0.3039, 0.3111, 0.1814], ["O", 0.8801, 0.7535, 0.7793], ["N", 0.5027, 0.2084, 0.3018], ["N", 0.7401, 0.2768, 0.2435], ["Ca", 0.1423, 0.175, 0.124], ["O", 0.8918, 0.445, 0.3195], ["Al", 0.3433, 0.6593, 0.3794], ["O", 0.3439, 0.0175, 0.9097], ["Al", 0.4, 0.9104, 0.5098], ["Al", 0.1569, 0.5116, 0.413], ["O", 0.6933, 0.7521, 0.6647], ["Al", 0.3857, 0.6931, 0.1302], ["Al", 0.6256, 0.0266, 0.5869], ["O", 0.703, 0.3241, 0.8143], ["O", 0.9992, 0.3112, 0.1512], ["Ca", 0.931, 0.8676, 0.044], ["O", 0.1989, 0.0646, 0.7465], ["N", 0.5391, 0.3104, 0.0746], ["O", 0.8179, 0.9316, 0.1981], ["O", 0.1794, 0.1956, 0.3444], ["N", 0.0375, 0.6209, 0.3511], ["O", 0.2845, 0.4092, 0.4184], ["N", 0.3665, 0.0428, 0.4427], ["O", 0.7962, 0.3041, 0.5818], ["O", 0.06, 0.8043, 0.1782], ["O", 0.5412, 0.9091, 0.5542], ["Ca", 0.8595, 0.7368, 0.5811], ["Al", 0.6595, 0.4626, 0.7938], ["N", 0.6293, 0.153, 0.4832], ["Ca", 0.4627, 0.4214, 0.4857], ["Ca", 0.2511, 0.4846, 0.1134], ["Ca", 0.7583, 0.9862, 0.7858], ["O", 0.1826, 0.4212, 0.9472], ["O", 0.7774, 0.0325, 0.5961], ["O", 0.8596, 0.1327, 0.8096], ["Ca", 0.2588, 0.6617, 0.6682], ["Ca", 0.3517, 0.8889, 0.2669], ["O", 0.8908, 0.1458, 0.4284], ["O", 0.8378, 0.5377, 0.5319], ["O", 0.6534, 0.0922, 0.1333], ["O", 0.4942, 0.7118, 0.2305], ["O", 0.0127, 0.047, 0.1704], ["Ca", 0.9553, 0.9903, 0.5232], ["O", 0.6491, 0.3918, 0.4242], ["Ca", 0.2073, 0.8241, 0.9444], ["Ca", 0.5958, 0.2584, 0.6695], ["Al", 0.5341, 0.6088, 0.9408], ["Al", 0.2612, 0.1284, 0.8621], ["O", 0.4247, 0.2449, 0.5565], ["N", 0.8516, 0.4728, 0.1066], ["Ca", 0.0513, 0.5578, 0.9272], ["N", 0.1351, 0.6884, 0.8246], ["Al", 0.9967, 0.4632, 0.1995], ["O", 0.3658, 0.2228, 0.8222], ["Al", 0.5459, 0.4636, 0.0982], ["Al", 0.6391, 0.2612, 0.3566], ["Al", 0.5796, 0.6109, 0.3041], ["Al", 0.2385, 0.3253, 0.3107], ["N", 0.4286, 0.5629, 0.055], ["N", 0.0604, 0.8627, 0.6485], ["O", 0.2349, 0.6247, 0.4774], ["O", 0.0334, 0.8969, 0.8947], ["O", 0.3168, 0.9045, 0.6333], ["Al", 0.4684, 0.1559, 0.4441], ["N", 0.5182, 0.5034, 0.8361], ["Ca", 0.8585, 0.1085, 0.245], ["O", 0.1392, 0.0506, 0.5315], ["Al", 0.7269, 0.4357, 0.5408], ["Al", 0.485, 0.5433, 0.6955], ["Ca", 0.9595, 0.3918, 0.6679]]}, "structure_after_r2scan": {"lattice_angstrom": [[11.777, 0.08, 0.069], [0.08, 11.823, 0.143], [0.069, 0.143, 12.391]], "sites_fractional": [["N", 0.6867, 0.713, 0.3371], ["Ca", 0.8728, 0.7692, 0.3031], ["Al", 0.7809, 0.1696, 0.5284], ["O", 0.1251, 0.4289, 0.2748], ["Al", 0.9423, 0.5189, 0.4268], ["Al", 0.1801, 0.9521, 0.6494], ["O", 0.9287, 0.8462, 0.4481], ["Al", 0.7649, 0.428, 0.2283], ["N", 0.4129, 0.091, 0.1311], ["Ca", 0.4938, 0.1535, 0.9366], ["Al", 0.6781, 0.2402, 0.1155], ["Ca", 0.1161, 0.7931, 0.4431], ["O", 0.7636, 0.5432, 0.8412], ["O", 0.3526, 0.4774, 0.6512], ["N", 0.5681, 0.0526, 0.7175], ["N", 0.6133, 0.4689, 0.6418], ["Ca", 0.0225, 0.0561, 0.8481], ["Al", 0.7498, 0.6898, 0.7948], ["O", 0.1279, 0.3378, 0.7382], ["Al", 0.4306, 0.2419, 0.1709], ["N", 0.0524, 0.4277, 0.4949], ["N", 0.3477, 0.832, 0.0783], ["O", 0.477, 0.5886, 0.4055], ["Ca", 0.5243, 0.8343, 0.7334], ["Al", 0.2248, 0.0695, 0.4193], ["O", 0.6205, 0.4918, 0.2228], ["Ca", 0.6047, 0.7098, 0.5198], ["Al", 0.0995, 0.9638, 0.2179], ["Ca", 0.3781, 0.0953, 0.6656], ["O", 0.8122, 0.6991, 0.0078], ["O", 0.4593, 0.6848, 0.6498], ["O", 0.7899, 0.2416, 0.0168], ["Al", 0.1125, 0.6773, 0.2293], ["Ca", 0.323, 0.4184, 0.8295], ["N", 0.268, 0.6599, 0.2495], ["Ca", 0.0021, 0.2747, 0.3538], ["O", 0.6346, 0.5297, 0.0106], ["O", 0.1834, 0.0029, 0.1043], ["Al", 0.9023, 0.3421, 0.0393], ["Al", 0.3294, 0.9831, 0.064], ["O", 0.6402, 0.8421, 0.1105], ["N", 0.9396, 0.354, 0.8932], ["Al", 0.5311, 0.0678, 0.2244], ["O", 0.3657, 0.7944, 0.4308], ["O", 0.1808, 0.9541, 0.3377], ["O", 0.7614, 0.9273, 0.9615], ["Al", 0.0916, 0.323, 0.8758], ["Al", 0.7761, 0.5559, 0.9948], ["Al", 0.0425, 0.7794, 0.7842], ["O", 0.0659, 0.5878, 0.1206], ["Al", 0.7275, 0.9624, 0.0957], ["Ca", 0.226, 0.3485, 0.5815], ["Al", 0.607, 0.81, 0.248], ["O", 0.5507, 0.9394, 0.2881], ["Al", 0.8152, 0.2595, 0.8705], ["N", 0.6135, 0.7327, 0.8801], ["O", 0.1379, 0.1858, 0.9278], ["Al", 0.6919, 0.7907, 0.987], ["O", 0.302, 0.317, 0.1835], ["O", 0.9011, 0.7198, 0.7848], ["N", 0.5048, 0.2068, 0.303], ["N", 0.7449, 0.2734, 0.2438], ["Ca", 0.1468, 0.1895, 0.1204], ["O", 0.8901, 0.4508, 0.308], ["Al", 0.3417, 0.6567, 0.3838], ["O", 0.3369, 0.0231, 0.9256], ["Al", 0.4063, 0.9029, 0.5123], ["Al", 0.1518, 0.5176, 0.4075], ["O", 0.7117, 0.754, 0.67], ["Al", 0.3801, 0.6952, 0.1373], ["Al", 0.6277, 0.0209, 0.5805], ["O", 0.6841, 0.3133, 0.8221], ["O", 0.0104, 0.3252, 0.1353], ["Ca", 0.9437, 0.8316, 0.0438], ["O", 0.1954, 0.0508, 0.7554], ["N", 0.5384, 0.3067, 0.0798], ["O", 0.8391, 0.9271, 0.1784], ["O", 0.192, 0.2059, 0.3626], ["N", 0.0315, 0.6285, 0.3549], ["O", 0.287, 0.4228, 0.4106], ["N", 0.3743, 0.0392, 0.4489], ["O", 0.7904, 0.3023, 0.5924], ["O", 0.055, 0.8186, 0.2011], ["O", 0.553, 0.8974, 0.5461], ["Ca", 0.8866, 0.7353, 0.5929], ["Al", 0.6468, 0.4568, 0.7951], ["N", 0.6324, 0.1502, 0.4801], ["Ca", 0.461, 0.4245, 0.4898], ["Ca", 0.2442, 0.4875, 0.1053], ["Ca", 0.7486, 0.9932, 0.7833], ["O", 0.173, 0.4203, 0.9484], ["O", 0.7805, 0.0336, 0.6014], ["O", 0.8582, 0.1341, 0.8129], ["Ca", 0.264, 0.672, 0.6548], ["Ca", 0.3559, 0.8897, 0.2738], ["O", 0.8916, 0.1506, 0.4382], ["O", 0.832, 0.5377, 0.5256], ["O", 0.6576, 0.0872, 0.1349], ["O", 0.4942, 0.7137, 0.2293], ["O", 0.0196, 0.0896, 0.2301], ["Ca", 0.9613, 0.997, 0.5338], ["O", 0.65, 0.3905, 0.4271], ["Ca", 0.2339, 0.8257, 0.9246], ["Ca", 0.5893, 0.2535, 0.6712], ["Al", 0.5247, 0.6067, 0.9373], ["Al", 0.2565, 0.1279, 0.8596], ["O", 0.422, 0.2453, 0.5519], ["N", 0.8475, 0.4725, 0.1009], ["Ca", 0.045, 0.5638, 0.9211], ["N", 0.1594, 0.6798, 0.8222], ["Al", 0.9934, 0.4691, 0.1894], ["O", 0.3626, 0.2228, 0.8173], ["Al", 0.5386, 0.4629, 0.0989], ["Al", 0.6415, 0.2626, 0.356], ["Al", 0.5802, 0.6091, 0.3023], ["Al", 0.2405, 0.3352, 0.3115], ["N", 0.4228, 0.569, 0.0571], ["N", 0.0648, 0.8507, 0.6498], ["O", 0.2281, 0.6259, 0.4779], ["O", 0.0421, 0.8777, 0.8965], ["O", 0.3239, 0.8984, 0.6372], ["Al", 0.4709, 0.1559, 0.444], ["N", 0.5016, 0.5074, 0.8311], ["Ca", 0.8414, 0.0869, 0.2734], ["O", 0.1491, 0.0493, 0.5411], ["Al", 0.7233, 0.4332, 0.5428], ["Al", 0.4814, 0.5441, 0.6898], ["Ca", 0.9591, 0.3884, 0.658]]}, "run_times": ["r²SCAN and HSE06 on the channel's crystal in our DFT code (8 atoms): 26 s on 16 vCPUs (Intel Xeon).", "melt and quench of the insulator on the channel with PET-MAD, 10 runs (240 atoms): 596 to 2,521 s each on 16 vCPUs (AMD EPYC, Intel Xeon).", "r²SCAN relaxation of the stack in our DFT code, 10 runs (240 atoms): 106 to 427 s each on 16 vCPUs (AMD EPYC, Intel Xeon).", "melt, quench and vibrations of the glass with PET-MAD, on its energy's gradient, 6 runs (128 atoms): 3,651 to 4,093 s each on 4 vCPUs (AMD EPYC).", "r²SCAN relaxation of the glass in our DFT code, 6 runs (128 atoms): 121 to 482 s each on 16 vCPUs (AMD EPYC, Intel Xeon).", "levels of the glass in our DFT code, once with HSE06 and twice with dielectric-dependent PBE0, 6 runs (128 atoms): 269 to 645 s each on 16 vCPUs (AMD EPYC, Intel Xeon)."]}